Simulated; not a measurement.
{"formula": "ScCuAu", "space_group": "I4mm", "property": "relaxed structure and formation energy", "method": {"name": "r²SCAN", "program": "our DFT code", "known_error": "On alloys and other crystals with few anions or none in our tests, it missed measured formation enthalpies by 0.05 eV per atom and volumes by 1.5% on average. Its competing phases and elements may have used one too. Put on one zero, their energies agreed within 0.13 meV per atom in nine of ten, but about one magnetic run in fifty ended in another state."}, "notes": ["A learned potential took the relaxation's first steps, and DFT finished it. No distortion of lower symmetry was looked for, except any that an order of spins or orbitals brings, so the crystal may be unstable against one.", "The values with spin–orbit coupling rest on a further run, with no atom moved. All the others leave it out. In our tests on six compounds, our DFT code and VASP differed by 0.01 eV per atom on average in the coupling's effect on the formation energy.", "The hull is built from a list of measured and predicted phases of these elements, in the same method. Most of those were relaxed by a learned potential and then loosely by DFT, which in a few left the potential's cell as it was.", "In our tests the cohesive energies of 22 transition metals missed by 0.4 eV per atom on average, and a compound carries its elements' errors in proportion.", "The states at the Fermi level are averaged over about 0.1 eV.", "The formation energy is relative to hcp Sc (ferromagnetic in r²SCAN, unlike the real metal; the moments lower it by about 40 meV per atom), fcc Cu and fcc Au.", "Our list of phases has no other structure of this formula, so none was compared."], "structure": {"cell": {"a": 3.431, "c": 8.479}, "sites": [["Sc", "2a", 0, 0, 0], ["Cu", "2a", 0, 0, 0.3335], ["Au", "2a", 0, 0, 0.6683]], "relaxed_in": "r²SCAN", "before_relaxation": {"source": "a calculated one from the Open Quantum Materials Database", "space_group": "I4mm", "cell": {"a": 3.435, "c": 8.622}, "sites": [["Sc", "2a", 0, 0, 0], ["Cu", "2a", 0, 0, 0.3338], ["Au", "2a", 0, 0, 0.6689]]}}, "values": {"formation_energy_eV_per_atom": -0.585, "energy_above_hull_meV_per_atom": 9, "cohesive_energy_eV_per_atom": 4.37, "band_gap_eV": 0.0, "states_at_fermi_level_per_eV_per_atom": 0.34, "unenhanced_sommerfeld_coefficient_mJ_per_K2_per_mol_of_atoms": 0.8, "density_g_per_cm3": 10.16, "volume_Å3_per_atom": 16.63, "magnetic_order": "none", "formation_energy_with_spin_orbit_eV_per_atom": -0.604, "band_gap_with_spin_orbit_eV": 0.0, "states_at_fermi_level_with_spin_orbit_per_eV_per_atom": 0.34, "dimensions_of_bonding": 3, "is_polar": true, "nearest_neighbours_Å": {"Cu–Au": 2.8, "Sc–Cu": 2.81}, "neighbours": {"Sc": "5 Cu (4 at 2.81 and 1 at 2.83 Å), 5 Au at 2.81 Å and 4 Sc at 3.43 Å", "Cu": "5 Au (4 at 2.80 and 1 at 2.84 Å) and 5 Sc (4 at 2.81 and 1 at 2.83 Å)", "Au": "5 Cu (4 at 2.80 and 1 at 2.84 Å) and 5 Sc at 2.81 Å"}, "shortest_distances_of_other_pairs_Å": {"Cu–Cu": 3.43, "Au–Au": 3.43}, "lowest_mixture_of_other_formulas": [{"formula": "ScCu4Au", "space_group": "F-43m", "share_of_atoms": 0.5, "formation_energy_eV_per_atom": -0.328, "structure_is_from": "OQMD"}, {"formula": "ScAu", "space_group": "Cmcm", "share_of_atoms": 0.5, "formation_energy_eV_per_atom": -0.86, "structure_is_by_analogy": true}], "energy_above_that_mixture_meV_per_atom": 9}, "notes_on_the_results": {"notes": ["The ScAu in the mixture lies 5 meV per atom below a measured form, which is in space group Pm-3m (COD 1510291).", "The relaxed crystal is itself among the listed phases, one from OQMD.", "No lower state came from starting with parallel spins."]}, "run_times": {"relaxation_and_ground_state": ["The learned potential PET-MAD, first guess at the structure, which DFT may not use (3 atoms): 14 s on 4 vCPUs (AMD EPYC).", "Our DFT code, r²SCAN single point, 4 runs (3 atoms): from 6 s (200 k-points, spin-polarised) to 9 s (600 k-points, spin-polarised, light settings) on 4 vCPUs (AMD EPYC), summing to 30 s.", "Our DFT code, r²SCAN relaxation (3 atoms, 864 k-points, 5 steps): 12 s on 4 vCPUs (AMD EPYC).", "Our DFT code, r²SCAN relaxation (3 atoms, 4,608 k-points, 4 steps): 12 s on 16 vCPUs (AMD EPYC).", "Our DFT code, r²SCAN single point with band energies (3 atoms, 864 k-points, bands at 348 k-points): 14 s on 4 vCPUs (AMD EPYC).", "Our DFT code, r²SCAN single point with density of states (3 atoms, 3,087 k-points): 18 s on 4 vCPUs (AMD EPYC).", "Our DFT code, r²SCAN+SOC single point with density of states (3 atoms, 3,087 k-points): 17 s on 16 vCPUs (AMD EPYC).", "Together these used 14 vCPU-minutes."]}}